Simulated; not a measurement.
{"formula": "Cs2Rb5O2Br3", "space_group": "I4/mmm", "property": "refractive index and optical absorption", "method": {"name": "r²SCAN+rVV10 by independent particles, moved to HSE06's gap, without excitons, local fields, phonons or spin–orbit coupling", "program": "dft", "known_error": "In our tests on 54 crystals with direct gaps over 1.2 eV, it missed the refractive index measured below the gap by 3% on average, while Abbe numbers were about a quarter too high, and absorption near the edge was often only half the measured."}, "notes": ["The onsets share the error of HSE06's gap. In our tests on 150 semiconductors to which it gave 1 to 4 eV, HSE06 missed the measured gap by 0.3 eV on average, and was up to about 1 eV too narrow in ionic ones."], "caution": "The crystal's structure or ground state is in some doubt; see the notes after the results.", "values": {"refractive_index_at_long_wavelengths": 1.66, "electronic_permittivity": 2.77, "refractive_index_at_589_nm": 1.74, "refractive_index_at_589_nm_by_polarisation": {"across c": 1.69, "along c": 1.83}, "birefringence_at_long_wavelengths": 0.066, "birefringence_at_589_nm": 0.136, "abbe_number": null, "onset_of_direct_absorption_at_1_per_μm_eV": 2.17, "onset_above_band_gap_eV": 0.22, "onset_of_direct_absorption_at_10_per_μm_eV": 5.39, "direct_absorption_at_589_nm_per_μm": 0.61, "efficiency_of_an_ideal_solar_cell_0.5_μm_thick_by_direct_absorption_percent": 15.1}, "structure": {"cell": {"a": 5.444, "c": 28.388}, "sites": [["Cs", "4e", 0, 0, 0.1919], ["Rb", "2a", 0, 0, 0], ["Rb", "8g", 0, 0.5, 0.093], ["O", "4e", 0, 0, 0.0969], ["Br", "2b", 0, 0, 0.5], ["Br", "4e", 0, 0, 0.3256]], "relaxed_in": "r²SCAN+rVV10", "starting_structure": "a calculated one from the Alexandria database"}, "ground_state": {"method": "r²SCAN+rVV10", "program": "dft", "energy_above_hull_meV_per_atom": 10, "magnetic_order": "none"}, "notes_on_the_results": {"notes": ["Every transition is moved up by 0.87 eV, which makes the least direct gap 1.95 eV, as in HSE06. That is also its band gap.", "The transition across r²SCAN+rVV10's least direct gap, at Γ, is weak: its Kane energy 2|p|²/m is 0.16 eV, as a mean over polarisations (0.24 across c and 0.00 along c). That is summed over the 2 transitions within about 0.03 eV of the lowest. No transition at that point up to 3.0 eV higher has a mean Kane energy of 1 eV.", "Some polarisation reaches 1 per μm at 2.15 eV, and at 3.66 eV all of them do, a spread of 1.50 eV. By axis, it is first reached at 3.66 eV across c and 2.15 eV along c.", "Up to 9 eV, the mean ε₂, smoothed by 0.1 eV, has peaks of 2.6 at 7.5 eV and 3.2 at 8.6 eV.", "Light of 589 nm lies above the direct gap, so the index there is the real part of a complex one, which we haven't tested and which can change fast with the wavelength. The mean index doesn't rise from 656 nm to 486, where it is 1.72 and 1.71, so it has no Abbe number.", "Sunlight (AM1.5G) offers 15.8 mA/cm² above the band gap of 1.95 eV, of which a film 500 nm thick on a mirror, with no reflection at its front, absorbs 10.0. With only the radiative loss of a perfect absorber with that gap, a film's efficiency would be 15.1%.", "The remaining notes are on the crystal's structure and ground state.", "At its size, the gap in r²SCAN+rVV10 is typically 20 to 40% too narrow, by our tests, and can be under half the real one."]}, "run_times": {"this_property": ["HSE06 single point with band energies (12 atoms, 49 k-points, bands at 4 k-points): 21 s on 16 vCPUs (Intel Xeon).", "r²SCAN+rVV10 single point with independent-particle optics (12 atoms, 49 k-points, 120 bands, k·p interpolation between the k-points): 56 s on 4 vCPUs (Intel Xeon).", "r²SCAN+rVV10 single point with independent-particle optics (12 atoms, 49 k-points, 1 k-point for the optics, 21 empty bands): 32 s on 4 vCPUs (Intel Xeon).", "Together these used 11 vCPU-minutes."]}}